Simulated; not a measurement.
{"property": "capture of carriers at a defect's level", "host": "crystalline InGaZnO₄, with Ga and Zn ordered in rows", "formula": "InGaZnO4", "space_group": "P2/m", "defect": "Li on a site of Zn next to Li on a site of Zn", "symbol": "Li_Zn–Li_Zn", "level": "(0/-1)", "method": "Every value is calculated by DFT, and not measured, in our plane-wave PAW DFT code. Each is under its method's name: the screened hybrid HSE06; DD-r²SCAN, which is r²SCAN with a share of 1/ε∞ = 0.247 of unscreened exact exchange; the middle-range hybrid HISS; or plain r²SCAN, whose gap is too narrow. The cell has 168 sites, on r²SCAN's lattice, with one mean-value k-point and smooth cutoffs centred on 510 eV (HSE06 and HISS) and 540 eV (DD-r²SCAN and r²SCAN). Each charge's start came from a search of many sites, shapes and spins in r²SCAN and HSE06, on an earlier build. HSE06 relaxed those starts. To find two states that a downhill path joins, one charge's structure is then given the other charge and relaxed. Each method relaxed both states at those spins, and followed each along the line through the minima, with closed shells kept unpolarised. Lower electronic states were searched for at both minima's structures, and not at the other points. The points take a looser SCF tolerance than the default, which moved a test's energy by under 0.2 meV. Where the carrier leaves its orbital on the defect, the difference of the two curves is extended as a straight line. Levels have Kumagai and Oba's correction (Phys. Rev. B 89, 195205), and count from that method's own band edges. The ions beyond the cell are added, as a second vibration that a point charge displaces, to the relaxation energies, Huang–Rhys factors, light, barriers and cross-sections. Cross-sections follow Alkauskas, Yan and Van de Walle (Phys. Rev. B 90, 075202), on each method's anharmonic curves. All take HSE06's electron–phonon coupling with the bands within 26 meV of the edge, uncorrected for the cell's charge, and a point charge's Sommerfeld factor at HSE06's harmonic mean mass. That analysis is by our own code. There is no spin–orbit coupling, dispersion term, vibrational entropy or narrowing of the gap by vibrations.", "lab_check": {"result": "This kind missed most of the marks that were set before it was compared with measurements. Only its levels passed. The figures are HSE06's, mostly for Si, Ge and GaN, and no gate oxide or silicon nitride was checked.", "levels": "Passed in HSE06 and DD-r²SCAN, and missed in the other two. 55 of 57 were found, and missed by 0.13 eV on average (10% of the gap), and by up to 0.67. DD-r²SCAN's missed by 0.13, HISS's by 0.18 and r²SCAN's by 0.28. Differences within a host missed by 0.14 eV, which is 90% of their mean size, though those over 0.2 eV had the right sign in 93% of pairs. The only three in oxides (Ga₂O₃ and ZnO) were all about 0.4 eV too shallow (34 to 71% of their depth). HSE06's gaps of GaN and AlN are 8% too narrow, and the other hybrids' 5 to 16% too wide. Oxides' gaps may be further off.", "relaxation_energies": "Missed. 20 were too large by 0.17 eV on average (53% of the measured mean), as an offset and not a factor, and the other hybrids' were larger still. In GaN about 0.07 eV of that comes from how the measured ones are defined. Changes within a host were good to 28%, and those over 0.1 eV had the right sign in 96% of pairs. Ten phonon energies were 37% too low, largely as they leave out the ions beyond the cell.", "light": "Missed. All 16 energies were too low, by 0.45 eV on average (17%; DD-r²SCAN's missed by 12% and HISS's by 11%) and by up to 1.3 in ZnO, though changes over 0.2 eV within a host all had the right sign. Ten widths in GaN were within 11% on average, but their order was unreliable.", "cross_sections": "Missed badly. 30 of 44 got a value. The 16 that release under three times their relaxation energy were off by a median factor of 10, and by up to 10⁵. The other 14 were off by a median factor of about 6,000, and by up to 10¹⁰ or more, nearly all too low, as were all 7 at attractive centres.", "barriers": "Missed. The cross-sections' own had a value for only 11, which missed by 0.02 eV on average, or as much as their size. Of the 16 classical barriers on the curves, 8 were under 0.1 eV, and the rest were 0.12 to 2.3 eV. So a high barrier or a small cross-section here doesn't show that the real capture is slow."}, "known_error": "A random sample, of 69 levels of 25 defects, was repeated in HSE06 in a cell about twice as large, at one k-point. In gaps over 2 eV the levels moved by 0.3% of the gap on average, the relaxation energies by 1.5% of their mean and the barriers by 5% of theirs. In narrower gaps those were 1.3%, 7% and 27%, the last mostly in a few cases. Cross-sections typically moved under twofold, but at worst by over 10⁵ (in Ge). By the later, fuller set of those repeats, about one in nine distances between the minima, and one in seven Huang–Rhys factors, moved by 10% or more. Searching 26 crossings in all coordinates changed their barriers by about 20% of their mean, and lowered 5 by over 0.1 eV. In a small cell, VASP's HSE06 repeated 172 sums of the two relaxation energies to 0.3% of their mean in the wider gaps, and to 0.5% in the narrower. In one more it ended in another electronic state, and was 55% higher. A barrier that rests on an extended curve is rough. Searching 61 defects again, with three times the random moves, found a lower state at 7 of their 183 stable charges (4%).", "definitions": "Q is the mass-weighted distance along the straight line from the higher charge's minimum (x = 0) to the lower's (x = 1). A charge's relaxation energy is its energy at the other's structure above its own minimum. Its phonon energy is from the cell's curvature along Q about that minimum, and its Huang–Rhys factor counts the phonons in its relaxation. A barrier on the curves is the least classical energy at which the two states meet, with the carrier at its band's edge. Tunnelling or a crossing off the line can make a real activation energy far lower, and a repulsive centre's field adds to it. Marcus's is (released − λ)²/4λ, for the mean relaxation energy λ, where the two are within twofold. A capture is inverted if it releases more than the final charge's relaxation energy. Light's energies are vertical ones, between the level and that band's edge. They're given where they lie in the gap and both charges keep the carrier on the defect, and don't show that it glows. A width is at half height, for a Gaussian. It takes one vibration along the line for all those in the cell, and so is narrower than they would give wherever soft and stiff ones both take part. A cross-section is for direct capture by many phonons alone, into one final structure, and is the coefficient over √(3kT/m), with the density-of-states mass. It leaves out capture through excited or hydrogen-like states, other vibrations, Auger capture and light, so a real one can be far larger. The carrier is taken to be in its band, though many oxides trap holes by themselves. A host's atom between the sites, with an empty site beside it, has sometimes just swung aside by about 1 Å, with its bonds whole. A small v is a vacancy.", "notes_with_values_in_HSE06_unless_they_name_another_method": ["Some of these results are doubtful; see the notes after them."], "band_gap_eV": {"HSE06": 3.02, "DD-r²SCAN": 4.08, "HISS": 4.04, "r²SCAN": 1.79}, "level_above_valence_band_eV": {"HSE06": 0.9, "DD-r²SCAN": 1.16, "HISS": 1.37, "r²SCAN": -0.38}, "distance_between_the_minima_u½Å": {"HSE06": 6.76, "DD-r²SCAN": 7.11, "HISS": 7.5, "r²SCAN": 6.64}, "longest_move_of_an_atom_Å": {"HSE06": 1.15, "DD-r²SCAN": 1.19, "HISS": 1.25, "r²SCAN": 1.11}, "part_of_each_relaxation_energy_from_ions_beyond_the_cell_eV": 0.26, "states": [{"charge": 0, "net_spin_μB": 0, "structure_in_HSE06": "One O lies between the sites, with 1 O at 1.47 Å, 1 Li at 1.90 Å and 1 In at 2.14 Å. One Li lies 0.43 Å from a 5-fold site of Zn, with 5 O at 1.89 to 2.05 Å. One Li lies on a 5-fold site of Zn, with 4 O at 1.90 to 2.00 Å. A 4-fold site of O is empty, 1.19 Å from the O, 2.39 Å from the Li and 5.01 Å from the Li.", "relaxation_is_a_rough_one_from_an_extended_curve_in": "HSE06, DD-r²SCAN, HISS and r²SCAN", "relaxation_energy_eV": {"HSE06": 2.04, "DD-r²SCAN": 2.27, "HISS": 3.16, "r²SCAN": 1.99}, "phonon_energy_meV": {"HSE06": 76, "DD-r²SCAN": 76, "HISS": 79, "r²SCAN": 69}, "Huang_Rhys_factor": {"HSE06": 27.0, "DD-r²SCAN": 30.0, "HISS": 40.0, "r²SCAN": 29.0}}, {"charge": -1, "net_spin_μB": 1, "structure_in_HSE06": "One Li lies on a 5-fold site of Zn, with 5 O at 1.93 to 2.33 Å. One Li lies on a 5-fold site of Zn, with 4 O at 1.88 to 2.01 Å. Those two atoms are 3.32 Å apart.", "relaxation_is_a_rough_one_from_an_extended_curve_in": "HSE06, DD-r²SCAN, HISS and r²SCAN", "relaxation_energy_eV": {"HSE06": 4.3, "DD-r²SCAN": 4.78, "HISS": 5.06, "r²SCAN": 3.99}, "phonon_energy_meV": {"HSE06": 43, "DD-r²SCAN": 44, "HISS": 44, "r²SCAN": 41}, "Huang_Rhys_factor": {"HSE06": 99.0, "DD-r²SCAN": 110.0, "HISS": 110.0, "r²SCAN": 94.0}}], "electron_capture": {"reaction": "Li_Zn–Li_Zn(0) + e⁻ → Li_Zn–Li_Zn(-1)", "centre": "neutral", "energy_released_eV": {"HSE06": 2.12, "DD-r²SCAN": 2.93, "HISS": 2.68, "r²SCAN": 2.18}, "barrier_rests_on_an_extended_curve_in": "DD-r²SCAN, HISS and r²SCAN", "barrier_on_the_curves_eV": {"r²SCAN": "0.2 to 0.4, by where the extension begins"}, "Marcus's_barrier_eV": {"HISS": 0.12}, "no_cross_section": "No usable electron–phonon coupling was obtained."}, "hole_capture": {"reaction": "Li_Zn–Li_Zn(-1) + h⁺ → Li_Zn–Li_Zn(0)", "centre": "attractive", "energy_released_eV": {"HSE06": 0.9, "DD-r²SCAN": 1.16, "HISS": 1.37, "r²SCAN": -0.38}, "barrier_rests_on_an_extended_curve_in": "r²SCAN", "Marcus's_barrier_eV": {"HISS": 0.46}, "no_cross_section": "No usable electron–phonon coupling was obtained."}, "agreement_between_methods": {"the_level_lies": {"in the gap's lower half": "HSE06, DD-r²SCAN and HISS", "outside the gap": "r²SCAN"}, "the_lower_barrier_on_the_curves_is": {"the electron's": "HSE06, DD-r²SCAN and HISS"}, "the_electron's_capture_is": {"not inverted": "HSE06, DD-r²SCAN, HISS and r²SCAN"}, "the_hole's_capture_is": {"not inverted": "HSE06, DD-r²SCAN, HISS and r²SCAN"}, "range_of_λ_among_the_hybrids_as_percent_of_its_mean": 26}, "atoms_in_HSE06": {"orbital_that_takes_the_carrier": "By Löwdin's projections at x = 0.5 and one k-point, which can make like atoms differ, it has 40% on O2 (mostly p) and 36% on O1 (mostly p), and 2% on the half of the atoms that is furthest from the defect.", "bonds_and_near_distances_that_change_most_Å_from_0_to_-1": ["O1–O2 1.465 → 2.866", "In3–O1 3.211 → 2.143", "In2–O1 3.189 → 2.144", "O6–Li1 1.978 → 2.332", "Ga1–O10 2.376 → 2.185", "Ga2–O11 2.317 → 2.165"], "columns": "atom | place at x = 0, in Å from the defect's middle | move to x = 1, in Å | moments at x = 0 and 1, in μB | Bader charges likewise", "nearest_atoms": ["Li1 | 0.70 0.40 0.42 | -0.06 -0.02 -0.36 | 0.00 0.00 | 0.89 0.90", "Li2 | -1.02 -0.59 2.71 | -0.02 -0.01 0.04 | 0.00 0.00 | 0.89 0.89", "O1 | -0.22 -0.13 -1.16 | 0.73 0.43 -0.77 | 0.00 0.03 | -0.71 -1.31", "O2 | -1.03 -0.59 -0.04 | -0.14 -0.08 0.20 | 0.00 0.79 | -0.78 -0.83", "O3 | 2.32 -0.59 0.43 | -0.03 0.01 -0.02 | 0.00 0.00 | -1.37 -1.38", "O4 | -1.05 -0.61 4.61 | -0.02 0.00 0.02 | 0.00 0.00 | -1.33 -1.33", "O5 | 0.66 2.30 0.42 | -0.03 -0.01 0.00 | 0.00 0.00 | -1.37 -1.38", "O6 | 0.67 0.38 2.39 | -0.05 -0.02 0.00 | 0.00 0.01 | -1.41 -1.39", "O7 | -2.71 0.26 2.08 | -0.04 0.01 0.05 | 0.00 0.04 | -1.36 -1.35", "O8 | -1.15 -2.49 2.10 | 0.00 -0.02 0.03 | 0.00 0.04 | -1.36 -1.35", "In2 | 2.31 -0.72 -3.02 | -0.12 0.11 0.12 | 0.00 0.00 | 1.94 1.97", "In3 | 0.53 2.38 -3.02 | 0.03 -0.17 0.12 | 0.00 0.00 | 1.94 1.97", "O10 | 2.16 -0.65 -6.19 | -0.01 -0.01 -0.15 | 0.00 0.00 | -1.34 -1.34", "O11 | 0.51 2.20 -6.22 | 0.00 -0.01 -0.12 | 0.00 0.00 | -1.34 -1.34", "Ga1 | 2.17 -0.64 -8.56 | 0.00 -0.01 0.04 | 0.00 0.00 | 1.98 1.99", "Ga2 | 0.52 2.19 -8.54 | 0.00 0.01 0.03 | 0.00 0.00 | 1.98 1.99"]}, "curves_in_HSE06": {"columns": "x | Q in u½Å | the cell's energy in eV above its own minimum, of Li_Zn–Li_Zn(0) | of Li_Zn–Li_Zn(-1). Brackets mark a point that the curve leaves out, as one charge's electrons are changing their state there or before it, and a dash one that wasn't obtained.", "points": ["-0.24 | -1.59 | 2.668 | (5.588)", "-0.19 | -1.27 | 1.453 | (4.371)", "-0.13 | -0.91 | 0.634 | (3.547)", "-0.09 | -0.62 | 0.262 | (3.171)", "0.00 | 0.00 | 0.000 | (2.887)", "0.10 | 0.68 | 0.191 | (2.924)", "0.20 | 1.35 | 0.598 | 2.453", "0.30 | 2.03 | 1.059 | 1.869", "0.40 | 2.70 | 1.478 | 1.435", "0.50 | 3.38 | 1.791 | 1.105", "0.60 | 4.05 | 1.947 | 0.824", "0.70 | 4.73 | 1.943 | 0.553", "0.80 | 5.40 | 1.838 | 0.293", "0.90 | 6.08 | (1.714) | 0.085", "1.00 | 6.76 | (1.660) | 0.000", "1.13 | 7.65 | (1.854) | 0.204", "1.32 | 8.91 | (3.030) | 1.430", "1.41 | 9.55 | (4.198) | 2.628"]}, "host_crystal": {"primitive_cell_Å": ["6.6346 0.0248 0.0275", "-1.6479 2.8543 0.0000", "1.6985 0.9806 8.6074"], "supercell_matrix": [[-2, -3, 1], [0, 3, -1], [-1, -3, -1]], "nearest_image_Å": 13.2, "means_over_directions_in_r²SCAN": {"optical_permittivity": 4.05, "static_permittivity": 11.9, "mean_longitudinal_optical_phonon_meV": 70}, "masses_of_one_band_and_valley_in_HSE06": {"electron": {"density_of_states": 0.25, "harmonic_mean": 0.25}, "hole": {"density_of_states": 2.1, "harmonic_mean": 1.7}}}, "notes_on_the_results": {"notes_with_values_in_HSE06_unless_they_name_another_method": ["This Li_Zn–Li_Zn(-1) lies 0.20 eV above the lowest that was found at that charge, and so is metastable. The level between the two charges' lowest states is at 0.70 eV from the valence band's edge.", "In HSE06 and DD-r²SCAN a curve has a hump between the minima, so the straight line is a poor path, and its barriers, phonon energies and cross-sections may be far off.", "In HISS and r²SCAN an atom moves by over 0.6 Å, so one straight vibration describes the change only roughly.", "In r²SCAN Li_Zn–Li_Zn(-1) has a partly filled level, so its values are less sure.", "In r²SCAN the level lies outside the gap, so one of the two charges would give up its carrier to a band."]}, "run_times": ["HSE06 relaxation and search for lower electronic states in our DFT code, 4 runs (168 atoms): 24 to 88 s each on one H100.", "HSE06 in our DFT code: both charges' relaxations, the points of both curves, and the searches for lower electronic states (168 atoms): 318 s on one H100.", "HSE06 relaxation of the perfect supercell, and band edges in the primitive cell, in our DFT code (168 atoms): 20 s on one H200.", "DD-r²SCAN in our DFT code: both charges' relaxations, the points of both curves, and the searches for lower electronic states (168 atoms): 436 s on one H100.", "DD-r²SCAN relaxation of the perfect supercell, and band edges in the primitive cell, in our DFT code (168 atoms): 27 s on one H200.", "HISS in our DFT code: both charges' relaxations, the points of both curves, and the searches for lower electronic states (168 atoms): 424 s on one H100.", "HISS relaxation of the perfect supercell, and band edges in the primitive cell, in our DFT code (168 atoms): 41 s on one H200.", "r²SCAN in our DFT code: both charges' relaxations, the points of both curves, and the searches for lower electronic states (168 atoms): 1,789 s on 32 vCPUs (AMD EPYC 9755).", "r²SCAN relaxation of the perfect supercell, and band edges in the primitive cell, in our DFT code (168 atoms): 18 s on 32 vCPUs (AMD EPYC)."]}